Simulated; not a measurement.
{"formula": "Li2TaNbIr2Al2", "space_group": "P-4m2", "property": "orbital make-up of the electronic states", "method": {"name": "r²SCAN, with Löwdin's projections of the states", "program": "our DFT code", "known_error": "In our tests on 61 crystals, our DFT code and VASP agreed within 0.05 eV on a centre and 1 point on a share nine times in ten, but another choice of orbitals often changes a share by 10 to 60% of itself, and typically moves a centre by 0.1 eV, or by 0.3 for an early metal's d and 0.7 for a metal's p."}, "notes": ["Our DFT code projects the states on free atoms' orbitals, made orthogonal by Löwdin's method, and our own script averages over energy, so counts and shares are approximate.", "A shell's centre is the mean energy of the middle 80% of its filled states, over all its element's atoms, and its marks are the means around their 10% and 90% points. Its count includes its share of the bonds, so a formally empty shell has one too.", "The shares of the highest filled and the lowest empty state are means over any states that are degenerate with them. Those within 0.3 eV can differ, since a flatter band nearby can outweigh that state.", "The rest of the states lies in shells that aren't named, such as most elements' outer s, or in no orbital, as between the atoms. Most metals' empty p shells aren't projected on, so their neighbours' counts and shares take in part of that weight.", "These states are calculated without spin–orbit coupling, which would split Ir 5d and Ta 5d.", "The remaining notes are on the crystal's structure and ground state.", "In an intermetallic compound, boride, carbide or silicide of a transition metal, the gap in r²SCAN can be too wide as well as too narrow."], "structure": {"cell": {"a": 4.337, "c": 6.134}, "sites": [["Li", "2g", 0, 0.5, 0.2508], ["Ta", "1a", 0, 0, 0], ["Nb", "1c", 0.5, 0.5, 0.5], ["Ir", "2g", 0, 0.5, 0.7514], ["Al", "1b", 0.5, 0.5, 0], ["Al", "1d", 0, 0, 0.5]], "relaxed_in": "r²SCAN", "starting_structure": "a calculated one from the Open Quantum Materials Database"}, "values": {"filled_shells": {"Ta 5d": {"electrons_per_atom": 4.0, "centre_eV": -2.66, "lower_mark_eV": -5.3, "upper_mark_eV": -0.7}, "Nb 4d": {"electrons_per_atom": 4.3, "centre_eV": -2.56, "lower_mark_eV": -5.3, "upper_mark_eV": -0.7}, "Ir 5d": {"electrons_per_atom": 7.9, "centre_eV": -3.57, "lower_mark_eV": -4.9, "upper_mark_eV": -2.0}, "Al 3p": {"electrons_per_atom": 2.6, "centre_eV": -3.01, "lower_mark_eV": -5.7, "upper_mark_eV": -0.7}}, "shares_within_0.3_eV_of_the_valence_band_top_percent": {"Al 3p": 54, "Ir 5d": 17, "Nb 4d": 10, "Ta 5d": 9, "the rest": 10}, "shares_within_0.3_eV_of_the_conduction_band_bottom_percent": {"Nb 4d": 58, "Ta 5d": 31, "Al 3p": 5, "Ir 5d": 2, "the rest": 4}, "shares_of_the_highest_filled_state_percent": {"Al 3p": 61, "Ir 5d": 18, "Ta 5d": 5, "Nb 4d": 4, "the rest": 12}, "shares_of_the_lowest_empty_state_percent": {"Nb 4d": 78, "Ta 5d": 20, "the rest": 2}}, "ground_state": {"method": "r²SCAN", "program": "our DFT code", "energy_above_hull_meV_per_atom": 0, "magnetic_order": "none"}, "notes_on_the_results": {"notes": ["Energies are from the valence-band top, and states are counted down to −12 eV, or −17 for Ta 5d, Nb 4d and Al 3p. A shell may have gaps between its marks, so its centre is a mean and needn't be a level. Weight in a distant band can pull a mark far out, and the centre too."]}, "run_times": {"this_property": ["Our DFT code, r²SCAN single point with density of states (8 atoms, 245 k-points, 1,521-point k-mesh for the density of states): 25 s on 16 vCPUs (Intel Xeon)."]}}